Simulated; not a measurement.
{"property": "binding energies and charge levels of a defect pair", "host": "4H-SiC", "formula": "SiC", "space_group": "P6_3mc", "defect": "Al on a site of Si next to an interstitial F", "symbol": "Al_Si–F_i", "method": "The defects' values and the gaps are calculated by DFT, and not measured. The main ones are the hybrid HSE06's, with r²SCAN's beside them where those were obtained. The program is the DFT code, a plane-wave PAW code, at 420 eV, with one mean-value k-point in each supercell. In every functional the cell is held at r²SCAN's lattice, and the host's sites and the distances between them are r²SCAN's. At each charge r²SCAN relaxed many starts in the small cell (sites, bonds made or broken, spins and random moves), and the best of those in the main cell. HSE06 then relaxed the best few at the charges that might be stable, with further starts where a carrier might settle on one atom. In the main cell the lowest states' energies add r²SCAN's change from that k-point to a 2×2×2 mesh. Charged cells have Kumagai and Oba's correction (Phys. Rev. B 89, 195205), by our own code, with the static permittivity. Band edges are the perfect crystal's in the same functional, a hybrid's from a coarse mesh plus r²SCAN's change to a fine one, and they aren't shifted to the measured gap. As a check of the size, r²SCAN's lowest structures were relaxed again in the large cell. There is no spin–orbit coupling, dispersion term or vibrational energy. Each run's spin is collinear and fixed. Open shells with no net spin were tried only on dangling bonds in a covalent crystal, or where some moments had turned over by themselves. Holes on separate anions were mostly tried only with parallel spins, so their net spin is undecided.", "known_error": "Against 60 measured levels of pairs, most of them in Si and none a deep one in an oxide, this method's HSE06 missed by 0.09 eV on average and by at most 0.42, so close levels or spins may be in the wrong order, and 14 of the 60 came out metastable or at or beyond a band's edge. Against 18 measured binding energies HSE06 missed by 0.21 eV on average and by at most 0.74, nearly always binding too strongly. Other functionals' values weren't checked against measurements. Levels in wide-gap oxides and nitrides are probably less sure, since they move with the share of exact exchange. The large cell moved about 95% of r²SCAN's levels and bindings by 0.09 eV or less, though it tends to move a layered host's further. Searching 61 defects again, with three times the random moves, found a lower state in HSE06 for 5 of them, by 0.2 to 0.5 eV, and at 7 of 183 stable charges.", "definitions": "The two parts are nearest neighbours of their kinds of site, and an interstitial lies beside its partner or on an atom beside it. A binding energy is the separate parts' energy less the pair's, so it's positive where they attract. At a fixed charge the parts share it in the cheapest way that their counted states allow, which may leave a hole (h⁺) or an electron (e⁻) to the crystal. At a given Fermi level each has its own stable charge, and electrons come and go at that level. A neutral defect is the lowest of its neutral state and its charged ones with their carriers given to the crystal, at the band's edge or self-trapped. Each charge has the lowest sites, shape and spin that were found for it, so a level may join states on unlike sites. Levels are thermodynamic. Stable charges, structures and unlabelled values are HSE06's. A level at or just beyond an edge is of a localised state, and may lie inside the real gap, above all where HSE06's is too narrow. Another functional's values are for the same charges, from its own valence band, and may lie outside its own gap. They're left out where no such state was obtained in it, or its lowest isn't counted. A state isn't counted if a carrier has over 30% of its weight spread on the far half of the atoms, so shallow, hydrogen-like levels are missing, and such a donor or acceptor shows as charged across the gap. Nor is one in which the host breaks down at an extreme charge, by joining its anions with more holes than the parts bring or by further atoms leaving their sites, though most that have a milder charge's shape do count, as do most pairs with v_O at +2. Such states weren't searched in full. A state's energy is its cell's less the perfect cell's, with its electrons exchanged at the valence band's top and no reservoir for its atoms. Its nearest atoms are in Å from its middle. An atom's moment is the spin in its share of the cell, which can be a neighbour's dangling bond's. A small v is a vacancy.", "notes_with_values_in_HSE06_unless_they_name_another_method": [], "band_gap_eV": {"HSE06": 3.14, "r2SCAN": 2.6}, "binding_energies": {"at_fixed_charge": [{"reaction": "Al_Si(-1) + F_i(+1) → Al_Si–F_i(0)", "binding_eV": {"HSE06": 1.25, "r2SCAN": 1.26, "r2SCAN_in_the_large_cell": 1.26}}, {"reaction": "Al_Si(-1) + F_i(-1) → Al_Si–F_i(-2)", "binding_eV": {"HSE06": -0.15, "r2SCAN": -0.12, "r2SCAN_in_the_large_cell": -0.1}}], "by_fermi_level_in_HSE06": [{"fermi_level": "the valence band's top", "reaction": "Al_Si(0) + F_i(+1) + e⁻ → Al_Si–F_i(0)", "binding_eV": {"HSE06": 1.09}}, {"fermi_level": "mid-gap", "reaction": "Al_Si(-1) + F_i(-1) → Al_Si–F_i(0) + 2 e⁻", "binding_eV": {"HSE06": -0.01}}, {"fermi_level": "the conduction band's bottom", "reaction": "Al_Si(-1) + F_i(-1) → Al_Si–F_i(-2)", "binding_eV": {"HSE06": -0.15}}], "between_neutral_defects_in_HSE06": {"binding_eV": {"HSE06": 2.97}, "with_their_carriers_in_the_crystal": ["F_i(-1)"]}}, "stable_charges_in_HSE06": [0, -2], "charge_transition_levels": [{"transition": "(0/-2)", "above_valence_band_eV": {"HSE06": 1.64, "r2SCAN": 1.19, "r2SCAN_in_the_large_cell": 1.19}, "below_conduction_band_in_HSE06_eV": 1.5}], "levels_of_metastable_charges_between": [{"transition": "(0/-1)", "above_valence_band_eV": {"HSE06": 2.19, "r2SCAN": 1.6}, "below_conduction_band_in_HSE06_eV": 0.95}, {"transition": "(-1/-2)", "above_valence_band_eV": {"HSE06": 1.09, "r2SCAN": 0.77}, "below_conduction_band_in_HSE06_eV": 2.05}], "levels_at_or_just_beyond_an_edge_in_HSE06": [{"transition": "(+1/0)", "above_valence_band_eV": {"HSE06": -0.06, "r2SCAN": -0.21}, "below_conduction_band_in_HSE06_eV": 3.2}], "parts_alone": {"Al_Si": {"stable_charges_in_HSE06": [0, -1], "charge_transition_levels": [{"transition": "(0/-1)", "above_valence_band_eV": {"HSE06": 0.16}, "below_conduction_band_in_HSE06_eV": 2.98}]}, "F_i": {"stable_charges_in_HSE06": [1, -1], "charge_transition_levels": [{"transition": "(+1/-1)", "above_valence_band_eV": {"HSE06": 0.94, "r2SCAN": 0.5, "r2SCAN_in_the_large_cell": 0.51}, "below_conduction_band_in_HSE06_eV": 2.2}]}}, "states": [{"method": "HSE06, with r²SCAN's change to the finer mesh in its energy", "charge": 1, "stable_for_fermi_levels_eV": null, "net_spin_μB": 1, "structure": "One F lies 0.98 Å from a 4-fold site of Si, with 1 C at 1.46 Å and 1 Al at 1.74 Å. One Al lies 0.79 Å from a 4-fold site of Si, with 1 F at 1.74 Å, 4 C at 1.91 to 2.31 Å and 2 Si at 2.59 to 2.60 Å. Those two atoms are 1.74 Å apart. Its largest moments, in μB, are 0.47 on C.", "energy_eV": {"HSE06": -704.779}, "of_which_Kumagai_Oba_correction_eV": 0.2}, {"method": "HSE06, with r²SCAN's change to the finer mesh in its energy", "charge": 0, "stable_for_fermi_levels_eV": [0.0, 1.64], "net_spin_μB": 0, "structure": "One F lies between the sites, with 1 C at 1.43 Å and 1 Al at 1.73 Å. One Al lies 0.74 Å from a 4-fold site of Si, with 1 F at 1.73 Å, 4 C at 1.92 to 2.37 Å and 3 Si at 2.62 to 2.64 Å. Those two atoms are 1.73 Å apart.", "energy_eV": {"HSE06": -704.835}, "of_which_Kumagai_Oba_correction_eV": 0, "nearest_atoms": ["F 0.04 -0.16 0.85", "Al -0.04 0.16 -0.85", "C -0.04 0.17 2.24", "C -1.70 1.13 -0.84", "C 1.63 1.14 -0.85", "C -0.05 -1.79 -0.90", "C -0.04 0.17 -3.22", "Si 1.57 -0.75 2.58", "Si -1.65 -0.75 2.55", "Si -1.66 1.10 -2.69", "Si 1.58 1.10 -2.69"], "next_state_found": {"method": "HSE06, with r²SCAN's change to the finer mesh in its energy", "higher_by_eV": {"HSE06": 0.21}, "net_spin_μB": 0, "structure": "One F lies 0.97 Å from a 4-fold site of C, with 1 C at 1.45 Å and 1 Al at 1.69 Å. One Al lies 0.63 Å from a 4-fold site of Si, with 1 F at 1.69 Å and 3 C at 1.90 to 1.93 Å. Those two atoms are 1.69 Å apart."}}, {"method": "HSE06, with r²SCAN's change to the finer mesh in its energy", "charge": -1, "stable_for_fermi_levels_eV": null, "net_spin_μB": 1, "structure": "One F lies between the sites, with 1 Al at 1.77 Å, 2 Si at 1.82 to 2.05 Å and 5 C at 2.21 to 2.34 Å. One Al lies on a 4-fold site of Si, with 1 F at 1.77 Å and 4 C at 1.95 to 2.44 Å. Those two atoms are 1.77 Å apart. Its largest moments, in μB, are 0.61 on C.", "energy_eV": {"HSE06": -702.644}, "of_which_Kumagai_Oba_correction_eV": 0.122}, {"method": "HSE06, with r²SCAN's change to the finer mesh in its energy", "charge": -2, "stable_for_fermi_levels_eV": [1.64, 3.14], "net_spin_μB": 0, "structure": "One F lies between the sites, with 1 Al at 1.84 Å, 2 Si at 1.86 to 1.87 Å and 6 C at 2.28 to 2.33 Å. One Al lies on a 4-fold site of Si, with 1 F at 1.84 Å and 4 C at 1.99 to 2.04 Å. Those two atoms are 1.84 Å apart.", "energy_eV": {"HSE06": -701.551}, "of_which_Kumagai_Oba_correction_eV": 0.577, "nearest_atoms": ["F 0.00 0.87 0.31", "Al 0.00 -0.87 -0.31", "Si 1.52 1.75 -0.31", "Si -1.52 1.75 -0.31", "C 0.00 -2.75 -0.97", "C -1.69 0.01 -1.03", "C 1.69 0.01 -1.03", "C 0.00 -0.95 1.73", "C -1.60 1.81 1.63", "C 1.60 1.81 1.63", "C 0.00 2.75 -1.00", "Si 1.53 -0.01 2.23", "Si -1.53 -0.01 2.23", "Si 0.00 2.66 2.21"], "next_state_found": {"method": "HSE06, with r²SCAN's change to the finer mesh in its energy", "higher_by_eV": {"HSE06": 0.17}, "net_spin_μB": 0, "structure": "One Al lies on a 4-fold site of Si, with 4 C at 1.98 to 2.01 Å and 1 F at 2.57 Å. One F lies between the sites, with 3 Si at 1.87 Å and 6 C at 2.26 to 2.30 Å. Those two atoms are 2.57 Å apart."}}], "search": {"charges_tried": [-4, -3, -2, -1, 0, 1, 2], "r2SCAN_relaxations_in_the_small_cell": 417, "r2SCAN_relaxations_in_the_main_cell": 33, "HSE06_relaxations": 11}, "host_crystal": {"lattice": "relaxed in r²SCAN", "primitive_cell_Å": ["3.0775 0.0000 0.0000", "-1.5388 2.6652 0.0000", "0.0000 0.0000 10.0765"], "atoms_Å": ["Si 0.0000 0.0000 10.0762", "Si 0.0000 0.0000 5.0380", "Si 0.0000 1.7768 2.5194", "Si 1.5388 0.8884 7.5577", "C 0.0000 0.0000 1.8885", "C 0.0000 0.0000 6.9268", "C 0.0000 1.7768 4.4143", "C 1.5388 0.8884 9.4526"], "static_permittivity_in_r2SCAN_xx_yy_zz": [9.7, 9.7, 10.4], "supercells": {"small": {"atoms": 96, "nearest_image_Å": 10.7}, "main": {"atoms": 160, "nearest_image_Å": 12.3, "matrix": [[0, 4, 0], [2, -1, -1], [-5, -2, 0]], "k_point": [0.188, 0.145, 0.25]}, "large": {"atoms": 320, "nearest_image_Å": 15.9}}}, "run_times": ["search of many r²SCAN relaxations, four at a time, in the small cell, 11 runs (96 to 97 atoms): 620 to 1,334 s each on 16 vCPUs (AMD EPYC).", "r²SCAN relaxation, in the main cell, 34 runs: 28 to 177 s each on 8 vCPUs (AMD EPYC, Intel Xeon).", "HSE06 band edges, in the primitive cell (8 atoms): 8 s on 32 vCPUs (AMD EPYC).", "r²SCAN band edges, in the primitive cell, 2 runs (8 atoms): 6 to 10 s each on 32 vCPUs (AMD EPYC).", "HSE06 relaxation, in the main cell, 12 runs: 5 to 15 s each on one H100.", "r²SCAN single point, in the main cell on 2×2×2 k-points, 17 runs: 24 to 159 s each on 16 vCPUs (AMD EPYC, Intel Xeon).", "r²SCAN single point, in the main cell, 7 runs: 22 to 52 s each on 8 vCPUs (AMD EPYC).", "r²SCAN relaxation, in the large cell: 31 s on 32 vCPUs (AMD EPYC).", "r²SCAN relaxation, in the large cell, 3 runs: 4 to 8 s each on one H100."]}